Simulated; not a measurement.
{"formula": "Rh2Zn4GeSi", "space_group": "P-6m2", "property": "Bader charges", "method": {"name": "r²SCAN, with Bader's analysis of the density", "program": "our DFT code", "known_error": "In our tests on over 100 crystals, our DFT code's and VASP's mean charges of an element differed by 0.01 e in the median, and by about 0.3 e at most, in perchlorates, where our DFT code's match a calculation with all the electrons."}, "notes": ["Sites are numbered by element in the order of the structure's list, and are given only where an element's atoms differ by 0.05 e or more.", "A Bader charge is not an oxidation state: in a salt it's usually smaller, and in an alloy it also counts how the atoms share the space.", "Our own script averages the atoms' charges, and gives any maximum of the density on a bond between two like atoms of a non-metal or metalloid to those atoms.", "Electrons between the atoms, as in an electride, count as an atom's unless the density has a maximum there."], "values": {"mean_charges_e": {"Rh": -1.14, "Zn": 0.38, "Ge": 0.2, "Si": 0.55}, "charges_of_unlike_sites_e": {"Rh1": -0.95, "Rh2": -1.33}, "mean_basin_volumes_Å3": {"Rh": 18.4, "Zn": 13.0, "Ge": 15.6, "Si": 14.0}}, "structure": {"cell": {"a": 4.081, "c": 8.205}, "sites": [["Rh", "1a", 0, 0, 0], ["Rh", "1d", "1/3", "2/3", 0.5], ["Zn", "2g", 0, 0, 0.3258], ["Zn", "2h", "1/3", "2/3", 0.1802], ["Ge", "1e", "2/3", "1/3", 0], ["Si", "1f", "2/3", "1/3", 0.5]], "relaxed_in": "r²SCAN", "starting_structure": "a calculated one from the Open Quantum Materials Database"}, "ground_state": {"method": "r²SCAN", "program": "our DFT code", "energy_above_hull_meV_per_atom": 40, "magnetic_order": "none"}, "run_times": {"this_property": ["Our DFT code, r²SCAN single point with Bader charges (8 atoms, 864 k-points): 37 s on 4 vCPUs (AMD EPYC)."]}}